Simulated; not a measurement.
{"formula": "Sr5Mn2N6", "space_group": "C2/c", "property": "magnetic ground state among collinear orders", "method": {"name": "r²SCAN", "program": "dft", "known_error": "On insulators without a U in our tests, it told rightly whether a magnet has a net moment or is an antiferromagnet in 124 of 135, missed measured ordered moments by 0.4 μB on average, and gave an order to 9 of 22 that really have none. Its competing phases and elements may have used any of our builds. Put on one zero, their energies agreed within 0.13 meV per atom in nine of ten, but about one magnetic run in fifty ended in another state."}, "notes": ["The moments are spins alone, and a site's is that within a sphere whose radius is about 0.4 of its atom's shortest bond.", "A label such as N1 counts that element's sites, in the structure's order."], "caution": "Some of these results are doubtful; see the notes after them.", "values": {"magnetic_order": "antiferromagnetic", "kind_of_order_is_decided_in_this_method": true, "net_moment_μB_per_formula_unit": 0.0, "site_moments_μB": {"Mn": [1.83, -1.83], "N1": [0.04, -0.04], "N3": [0.08, -0.08]}, "list_of_orders": [{"order": "parallel spins", "energy_meV_per_magnetic_atom": 0}, {"order": "spins opposed in none of the Mn–Mn pairs at 2.42 Å, all at 5.33 Å, half at 5.62 Å and half at 5.90 Å", "energy_meV_per_magnetic_atom": 6.2}, {"order": "spins opposed in none of the Mn–Mn pairs at 2.42 Å, none at 5.33 Å, all at 5.62 Å and none at 5.90 Å", "energy_meV_per_magnetic_atom": 10.5}, {"order": "spins opposed in none of the Mn–Mn pairs at 2.42 Å, none at 5.33 Å, all at 5.62 Å and all at 5.90 Å", "energy_meV_per_magnetic_atom": 12.8}, {"order": "spins opposed in all of the Mn–Mn pairs at 2.42 Å, all at 5.33 Å, none at 5.62 Å and all at 5.90 Å", "energy_meV_per_magnetic_atom": 62}, {"order": "the ground state's order (spins opposed in all of the Mn–Mn pairs at 2.42 Å, all at 5.33 Å, all at 5.62 Å and all at 5.90 Å)", "energy_meV_per_magnetic_atom": 77}]}, "structure": {"cell": {"a": 10.217, "b": 6.693, "c": 13.211, "beta": 101.85}, "sites": [["Sr", "4e", 0, 0.1236, 0.25], ["Sr", "8f", 0.0636, 0.2358, 0.9972], ["Sr", "8f", 0.1587, 0.4052, 0.7163], ["Mn", "8f", 0.2281, 0.3878, 0.4332], ["N", "8f", 0.062, 0.4546, 0.374], ["N", "8f", 0.1494, 0.0434, 0.6424], ["N", "8f", 0.2182, 0.0619, 0.4335]], "relaxed_in": "r²SCAN", "starting_structure": "a calculated one from the Materials Project"}, "ground_state": {"method": "r²SCAN", "program": "dft", "energy_above_hull_meV_per_atom": 50}, "notes_on_the_results": {"notes": ["By their coarse meshes of k-points, the list's energies can be several meV off.", "Spins are opposed in all of the Mn–Mn pairs at 2.53 Å. The spins form alternating (001) layers, 1.7 to 4.7 Å apart.", "This is the lowest state found from 16 collinear starts. The list's distances and energies, per Mn, are from rougher runs with fewer k-points, on the structure relaxed from parallel spins. With the two compared states relaxed and with the full k-points, this state lies 2.9 meV per Mn below parallel spins. The list leaves out further states, from +13.4 up. In the list, the states at 0, +6.2, +12.8, +62 and +77 are metals.", "This order ends lower than in the list, after a relaxation that strains the crystal by up to 2.5% and shifts atoms by up to 0.14 Å.", "Without a U, the gap in r²SCAN of a compound with moments on an open d shell can be several times too narrow."]}}